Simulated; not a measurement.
{"formula": "La2GaGe3", "space_group": "Pmm2", "property": "optical response and colour of a metal", "method": {"name": "r²SCAN", "program": "dft", "known_error": "In our tests on 21 metals, its reflectance near 633 nm missed the measured one by 4 percentage points in the median, but by 19 to 28 in copper, TiN and AuAl₂, and in an earlier test by 38 in VN."}, "notes": ["The spectrum is that of independent particles, without local fields or spin–orbit coupling. The free electrons' damping isn't calculated, but taken as 0.1 eV. The transitions between bands are smeared by 0.1 eV, and their lifetimes, which would smooth peaks and dips, are left out.", "A reflectance is a flat surface's at normal incidence, and the colour is that of its mirror reflection in daylight. They and ε are means over polarisations. The film is free-standing and has that mean ε, and the sunlight is AM1.5G. The sphere is far smaller than the wavelength, and a value for a range is a mean over photon energy. The dip is the lowest clear local minimum from 390 to 750 nm, and its place is only rough.", "r²SCAN misplaces the f levels of La, so the transitions from or to them are unreliable.", "The lowest plasmon is taken as the first energy at which ε₁ rises through zero with an ε₂ under 2, or under 5 if that zero is sharp. The strongest peak of energy loss can lie far higher. Over 8 eV ε₁ often grazes zero, so the plasmon can be many eV wide, and another zero could have counted. Its energy hasn't been tested against measurement."], "values": {"unscreened_plasma_energy_of_free_electrons_eV": 4.05, "least_unscreened_plasma_energy_over_polarisations_eV": 3.35, "polarisation_of_plasmon_and_onset": "along c", "lowest_plasmon_eV": 13.89, "interband_onset_eV": null, "reflectance_percent": {"450 nm": 46, "550 nm": 55, "633 nm": 61, "650 nm": 62}, "permittivity_at_633_nm": {"ε1": -9.0, "ε2": 17}, "dip_in_reflectance": {"wavelength_nm": 420, "reflectance_percent": 44}, "interband_ε2": {"0.5 eV": 69, "0.75 eV": 51, "1 eV": 47, "1.25 eV": 41, "1.5 eV": 30, "2 eV": 16, "3 eV": 11, "5 eV": 7.6}, "plasmonic_quality_−ε1/ε2_at_633_nm": 0.52, "colour_CIELAB": {"L*": 79, "a*": 1, "b*": 9, "C*": 9}, "sunlight_absorbed_by_an_opaque_piece_percent": 39, "daylight_through_a_10_nm_film_percent": 31, "width_of_hyperbolic_range_eV": 0.0, "absorption_of_a_small_sphere_in_water_um2_per_um3": {"400 to 700 nm": 19, "700 to 1350 nm": 4.4}, "mean_interband_ε2_from_800_to_2500_nm": 47}, "structure": {"cell": {"a": 4.344, "b": 4.279, "c": 7.69}, "sites": [["La", "1a", 0, 0, 0], ["La", "1b", 0, 0.5, 0.4912], ["Ga", "1c", 0.5, 0, 0.6623], ["Ge", "1c", 0.5, 0, 0.3381], ["Ge", "1d", 0.5, 0.5, 0.163], ["Ge", "1d", 0.5, 0.5, 0.8255]], "relaxed_in": "r²SCAN", "starting_structure": "a calculated one from the Alexandria database"}, "ground_state": {"method": "r²SCAN", "program": "dft", "energy_above_hull_meV_per_atom": 56, "magnetic_order": "none"}, "notes_on_the_results": {"notes": ["The free electrons' plasma energy is 4.05 eV (3.4 along a, 4.0 along b and 4.6 along c). The plasmon is given for light polarised along c, where the crystal conducts best. That polarisation's ε₁ first rises through zero at 3.49 eV, but with an ε₂ of 11 that is too damped to count as a plasmon. The lowest zero that is sharp, or has little loss, is the plasmon at 13.89 eV.", "For light polarised along c, the ε₂ of the transitions between bands is already over 1 at 0.3 eV, the lowest energy that is looked at, so no onset is given. A clear window, in which it stays under 1 just above the plasmon, is looked for only where the plasmon lies under 5 eV.", "At 633 nm, by axis, ε is −2.4 + 10i along a, −8.2 + 21i along b and −16 + 21i along c. Depending on the polarisation, it reflects 48% along a, 63% along b and 72% along c, a contrast of 24 points.", "The absorption of a small sphere of it in water has no strong, clear peak between 0.5 and 5 eV, but rises to 63 μm² per μm³ by 5 eV. The sphere's plasmon needs ε₁ near −3.5 and a small ε₂.", "From 2.13 eV to 4.05 eV, ε₁ is negative for one polarisation and positive for another, and that is the widest of several such stretches. But to count as hyperbolic it has to be larger in size than ε₂ in both, and no such range is 0.05 eV wide. Within that stretch it comes nearest at 2.72 eV, where ε is 3.2 + 9.8i along a, −2.1 + 12i along b and −4.3 + 10i along c."]}, "run_times": {"this_property": ["r²SCAN single point with independent-particle optics (6 atoms, 392 k-points, 196-point k-mesh for the optics, 105 bands, k·p interpolation between the k-points): 91 s on 4 vCPUs (AMD EPYC)."]}}